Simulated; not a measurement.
{"formula": "Rb2GeOSe2", "space_group": "P-1", "property": "relaxed structure and formation energy", "method": {"name": "r²SCAN+rVV10", "program": "dft"}, "notes": ["The hull is built from a list of measured and predicted phases of these elements, in the same method. Most of those were relaxed by a learned potential and then loosely by DFT, which in a few left the potential's cell as it was.", "A label such as Rb1 counts that element's sites, in the structure's order.", "The gap in r²SCAN+rVV10 is typically 20 to 30% too narrow, by our tests."], "caution": "Some of these results are doubtful; see the notes after them.", "values": {"formation_energy_eV_per_atom": -1.374, "energy_above_hull_meV_per_atom": 0, "cohesive_energy_eV_per_atom": 3.7, "band_gap_eV": 2.67, "gap_is_direct": false, "least_direct_gap_eV": 2.8, "density_g_per_cm3": 3.83, "volume_Å3_per_atom": 30.15, "magnetic_order": "none", "dimensions_of_bonding": 3, "is_polar": false, "nearest_neighbours_Å": {"Ge–O": 1.84, "Ge–Se": 2.29, "Rb–O": 2.76}, "neighbours": {"Rb1": "1 O at 2.76 Å, 5 Se at 3.51 to 3.76 Å and 1 Rb at 3.77 Å [1 more Se at 3.99 Å]", "Rb2": "1 O at 2.78 Å and 6 Se at 3.46 to 3.79 Å", "Ge": "2 O at 1.84 Å (87° apart) and 2 Se at 2.29 Å [GeO₂Se₂, with angles of 87 to 124°]", "O": "2 Ge at 1.84 Å (93° apart) and 2 Rb at 2.76 and 2.78 Å", "Se1": "1 Ge at 2.29 Å and 5 Rb at 3.46 to 3.70 Å", "Se2": "1 Ge at 2.29 Å and 6 Rb at 3.48 to 3.79 Å"}, "shortest_distances_of_other_pairs_Å": {"Ge–Ge": 2.68, "Rb–Ge": 3.82}, "lowest_mixture_of_other_formulas": [{"formula": "Rb4GeSe4", "space_group": "P-43n", "share_of_atoms": 0.5, "formation_energy_eV_per_atom": -1.191, "structure_is_by_analogy": true}, {"formula": "Rb2Ge4O9", "space_group": "P-3c1", "share_of_atoms": 0.278, "formation_energy_eV_per_atom": -1.973, "structure_is_from": "the Materials Project"}, {"formula": "Rb2GeSe3", "space_group": "C2/m", "share_of_atoms": 0.222, "formation_energy_eV_per_atom": -1.026, "structure_is_from": "the Materials Project"}], "energy_above_that_mixture_meV_per_atom": -2}, "structure": {"cell": {"a": 7.145, "b": 8.757, "c": 6.96, "alpha": 85.34, "beta": 84.31, "gamma": 56.64}, "sites": [["Rb", "2i", 0.0372, 0.1279, 0.1821], ["Rb", "2i", 0.3469, 0.2884, 0.6701], ["Ge", "2i", 0.4039, 0.4593, 0.1527], ["O", "2i", 0.3418, 0.5361, 0.9003], ["Se", "2i", 0.1495, 0.6883, 0.3541], ["Se", "2i", 0.4969, 0.838, 0.81]], "relaxed_in": "r²SCAN+rVV10", "before_relaxation": {"source": "a calculated one from the Open Quantum Materials Database", "space_group": "P-1", "cell": {"a": 6.936, "b": 7.726, "c": 8.608, "alpha": 86.15, "beta": 67.19, "gamma": 64.1}, "sites": [["Rb", "2i", 0.1385, 0.0942, 0.1832], ["Rb", "2i", 0.2941, 0.3178, 0.6506], ["Ge", "2i", 0.4393, 0.4563, 0.1602], ["O", "2i", 0.3333, 0.4737, 0.9885], ["Se", "2i", 0.1776, 0.6926, 0.3912], ["Se", "2i", 0.3976, 0.8594, 0.7779]]}}, "notes_on_the_results": {"notes": ["DFT reaches this structure both by itself and after a learned potential has taken the relaxation's first steps. No distortion of lower symmetry was looked for, except any that an order of spins or orbitals brings, so the crystal may be unstable against one.", "The crystal's relaxation moved far from the starting structure.", "Through its 2 O and 2 Se, Ge shares an edge with 1 Ge. That count leaves out Rb.", "The formation energy is relative to bcc Rb, diamond Ge, O₂ molecules and trigonal Se.", "Another structure of this formula, one from OQMD in space group C2/m, lies 36 meV per atom above the crystal.", "No moments survive from a start with parallel spins.", "The band gap is indirect, from the zone-boundary point k = (0, 0.5, 0) to Γ. The least direct gap lies at Γ. Here k is in the reciprocal axes of the conventional cell."], "on_the_method": {"known_error": "On compounds with a large volume per atom in our tests, it missed measured formation enthalpies by 0.06 eV per atom and volumes by 1.7% on average. Its competing phases and elements may have used any of our builds. Put on one zero, their energies agreed within 0.13 meV per atom in nine of ten, but about one magnetic run in fifty ended in another state."}}, "run_times": {"relaxation_and_ground_state": ["The learned potential PET-MAD, first guess at the structure, which DFT may not use (12 atoms): 23 s on 4 vCPUs (Intel Xeon).", "r²SCAN+rVV10 single point, 3 runs (12 atoms): from 6 s (36 k-points, spin-polarised) to 20 s (120 k-points) on 16 vCPUs, summing to 38 s.", "r²SCAN+rVV10 relaxation, 3 runs (12 atoms): from 6 s (18 k-points, 2 steps) to 17 s (18 k-points, 12 steps) on 16 vCPUs (Intel Xeon), summing to 32 s.", "r²SCAN+rVV10 single point with band energies, 2 runs (12 atoms, 36 k-points): 11 s (bands at 112 k-points) and 13 s (bands at 29 k-points) on 16 vCPUs.", "Together these used 27 vCPU-minutes."]}}